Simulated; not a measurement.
{"material": "Sb(0001) on ZrO₂(001) (tetragonal zirconia structure)", "family": "metal films on oxides and halides", "design": {"metal": "Sb(0001)", "substrate": "t-ZrO2(001)"}, "interface": "Sb(0001) on ZrO₂(001) (tetragonal zirconia structure)", "metal_structure": "α-arsenic", "model": "A clean film on a clean face, at 0 K. It is strained to a common cell with at least six of its atoms to a layer, and never to a smaller one or a multiple of that, even where the two lattices match, so it usually meets the face at many different sites. The work of adhesion is the work to part them, or twice the metal's surface energy if that is less. The contact angle follows from it by the Young–Dupré equation.", "method": "r²SCAN+rVV10 with PAW at 450 eV, in the DFT code. The learned potential PET-MAD searched for the face's reconstruction and the film's placing, and DFT relaxed the lowest that it found, with the ceramic's lower half held and the film's outer layers rigid. There is no dipole correction. The metal's surface energy is for the film's own strain, by r²SCAN+rVV10, with its own PAW datasets and a smooth cutoff centred on 300 eV. The crystal was strained in the plane as the film is, and its planes' spacing was relaxed. A slab of eight such planes, with one cell in the plane and so no room to reconstruct, was relaxed along its normal, and counted from that crystal. Left free, its planes had moved sideways by under 0.5 Å. With no strain that method gives 0.29 J/m², against 0.30 at 450 eV in the DFT code. Each material's crystal, the ceramic's surface energy and an insulator's band edges were calculated once beforehand, and aren't among this design's timed runs. The crystals and edges are from the DFT code, and a surface energy whose method isn't given above is from the DFT code.", "check_against_measurements": {"summary": "The work of adhesion was compared with published wetting, mostly read at second hand (Harding 1970, Ogino 1973, Li 1992, Gladkikh 2015, and others). Nearly all is of liquid drops, whose works were divided by 0.78, the median ratio of the liquids' measured tensions to the calculated surface energies. On 46 pairs, changes were 0.73 J/m² off, against 0.84 for predicting none, but changes of substrate alone were no better than predicting none, and Fe, Co and Ni on silica came out about 1 J/m² too low. So the least change is supported only for a change of metal. A single contact angle, fitted to all pairs, does better, at 0.60. Pairs that reacted in the laboratory were left out, though some are allowed here, such as Ti on MgO. The angle was not scored, and the height and the barrier are unchecked. Three pairs that were found later, on Y₂O₃ and BaTiO₃, were missed by 0.4 to 0.6 J/m², and leave those figures nearly as they are. Only 16 of the listed crystals were compared, so the rest are unchecked, as are films of Sb, Bi and compounds.", "properties": {"work of adhesion": {"bar": "missed, with an error in a change of 0.73 J/m² where at most 0.45 was allowed, and 73% of signs right where 80% were needed", "least_change_taken_as_resolved": "0.8 J/m²"}}, "failed": {"a work of adhesion's change between two substrates": "an error in a change of 0.68 J/m², against a bar of 0.45 and 0.60 for predicting no change"}}, "caution": "Some of these results are doubtful; see the notes after them.", "work_of_adhesion_J_per_m2": 0.37, "work_to_part_J_per_m2": 0.37, "work_to_part_before_sides_relax_J_per_m2": 0.39, "work_to_part_by_PET_MAD_J_per_m2": 0.26, "given_back_as_sides_relax_J_per_m2": {"film": 0.01, "ceramic": 0.01}, "contact_angle_degrees": 45, "metal_surface_energy_J_per_m2": 0.22, "ceramic_surface_energy_mean_of_both_faces_J_per_m2": 1.67, "first_layer_above_highest_ceramic_atom_angstrom": 2.59, "first_layer_to_nearest_ceramic_atom": {"Sb–O": {"least_angstrom": 3.12, "mean_angstrom": 3.26, "film_atoms": 7, "film_atoms_near_the_least": 7, "near_means_within_angstrom": 0.35}, "Sb–Zr": {"least_angstrom": 3.56, "mean_angstrom": 3.68, "film_atoms": 7, "film_atoms_near_the_least": 7, "near_means_within_angstrom": 0.35}}, "in_the_top_angstrom_of_a_cell_of_the_bare_face": "1 O and 1 Zr", "area_angstrom2": 103.3, "film_principal_strains": [-0.0412, -0.0511], "angle_as_laid_between_film_shortest_in_plane_bond_and_face_shortest_repeat_degrees": 0.0, "k_mesh": [4, 2, 1], "electron_barrier_with_HSE06_edges_eV": 1.19, "ceramic_HSE06_gap_on_its_mesh_eV": 5.71, "barrier_range_over_the_middle_atoms_eV": 0.27, "barrier_definition": "The bulk's HSE06 conduction edge, lined up on the electrostatic potential at the slab's middle atoms, less the slab's r²SCAN+rVV10 Fermi level. The range is the span of those atoms' line-ups. That span is between single sites of a thin, relaxed slab, and isn't the mean's error. In 173 test designs the innermost atoms alone moved the mean by at most about 0.25 eV.", "bulk_HSE06_and_r2SCAN_edges_seconds_on_16_CPUs": 43, "crystals": ["Sb is indexed in R-3m, with a = 4.328 Å, c = 11.344 Å, as DFT relaxed it. It started from the Crystallography Open Database's entry 9009655, which PET-MAD relaxed first."], "structure_relaxed_by_PET_MAD": {"cell_angstrom": [[-7.187, 0.0, 0.0], [-3.593, -14.374, 0.0], [0.0, 0.0, 33.291]], "elements": ["O", "O", "O", "O", "O", "O", "O", "O", "Zr", "Zr", "Zr", "Zr", "Zr", "Zr", "Zr", "Zr", "O", "O", "O", "O", "O", "O", "O", "O", "O", "O", "O", "O", "O", "O", "O", "O", "Zr", "Zr", "Zr", "Zr", "Zr", "Zr", "Zr", "Zr", "O", "O", "O", "O", "O", "O", "O", "O", "O", "O", "O", "O", "O", "O", "O", "O", "Zr", "Zr", "Zr", "Zr", "Zr", "Zr", "Zr", "Zr", "O", "O", "O", "O", "O", "O", "O", "O", "O", "O", "O", "O", "O", "O", "O", "O", "Zr", "Zr", "Zr", "Zr", "Zr", "Zr", "Zr", "Zr", "O", "O", "O", "O", "O", "O", "O", "O", "Sb", "Sb", "Sb", "Sb", "Sb", "Sb", "Sb", "Sb", "Sb", "Sb", "Sb", "Sb", "Sb", "Sb", "Sb", "Sb", "Sb", "Sb", "Sb", "Sb", "Sb", "Sb", "Sb", "Sb", "Sb", "Sb", "Sb", "Sb", "Sb", "Sb", "Sb", "Sb", "Sb", "Sb", "Sb", "Sb", "Sb", "Sb", "Sb", "Sb", "Sb", "Sb"], "positions_angstrom": [[-5.426, -10.782, 5.5], [-5.426, -7.189, 5.5], [-5.426, -3.595, 5.5], [-9.019, -10.782, 5.5], [-1.832, -7.189, 5.5], [-1.832, -3.595, 5.5], [-1.832, -0.002, 5.5], [-5.426, -0.002, 5.5], [-7.224, -10.782, 6.444], [-7.224, -7.189, 6.444], [-7.224, -3.595, 6.444], [-3.631, -10.782, 6.444], [-3.631, -7.189, 6.444], [-3.631, -3.595, 6.444], [-3.631, -0.002, 6.444], [-0.037, -0.002, 6.444], [-7.218, -8.985, 7.387], [-7.218, -5.392, 7.387], [-7.218, -1.798, 7.387], [-3.624, -8.985, 7.387], [-3.624, -5.392, 7.387], [-3.624, -1.798, 7.387], [-7.218, -12.579, 7.387], [-3.624, -12.579, 7.387], [-5.412, -10.782, 8.101], [-5.412, -7.188, 8.101], [-5.412, -3.595, 8.101], [-9.006, -10.782, 8.101], [-1.818, -7.188, 8.101], [-1.818, -3.595, 8.101], [-1.818, -0.001, 8.101], [-5.412, -0.001, 8.101], [-5.389, -8.985, 9.085], [-5.389, -5.391, 9.085], [-5.389, -1.798, 9.085], [-8.983, -8.985, 9.085], [-1.796, -5.391, 9.085], [-1.796, -1.798, 9.085], [-5.389, -12.578, 9.085], [-8.983, -12.578, 9.085], [-7.187, -8.984, 10.118], [-7.187, -5.39, 10.118], [-7.187, -1.797, 10.118], [-3.594, -8.984, 10.118], [-3.594, -5.39, 10.118], [-3.594, -1.797, 10.118], [-7.187, -12.577, 10.118], [-3.594, -12.577, 10.118], [-5.399, -10.782, 10.766], [-5.397, -7.188, 10.759], [-5.398, -3.595, 10.759], [-8.992, -10.784, 10.766], [-1.806, -7.19, 10.769], [-1.807, -3.594, 10.769], [-1.805, 0.0, 10.768], [-5.398, -0.001, 10.765], [-7.181, -10.792, 11.734], [-7.178, -7.19, 11.725], [-7.179, -3.607, 11.726], [-3.587, -10.794, 11.731], [-3.588, -7.193, 11.735], [-3.589, -3.603, 11.735], [-3.586, -0.004, 11.732], [-7.179, -0.005, 11.733], [-7.296, -8.987, 12.707], [-7.447, -5.399, 12.71], [-7.296, -1.808, 12.706], [-3.691, -8.996, 12.718], [-3.828, -5.398, 12.704], [-3.689, -1.801, 12.719], [-7.429, -12.588, 12.711], [-3.838, -12.583, 12.712], [-5.621, -10.785, 13.512], [-5.602, -7.19, 13.49], [-5.602, -3.606, 13.486], [-9.198, -10.793, 13.523], [-2.031, -7.196, 13.54], [-2.027, -3.602, 13.54], [-2.015, -0.004, 13.531], [-5.619, -0.012, 13.508], [-5.824, -8.978, 14.408], [-5.335, -5.395, 14.395], [-5.823, -1.816, 14.406], [-9.423, -9.0, 14.433], [-1.737, -5.398, 14.422], [-2.236, -1.799, 14.437], [-5.346, -12.574, 14.411], [-8.939, -12.595, 14.408], [-7.573, -8.961, 15.376], [-7.15, -5.392, 15.371], [-7.57, -1.819, 15.376], [-4.007, -8.991, 15.388], [-3.595, -5.39, 15.377], [-4.01, -1.796, 15.388], [-7.182, -12.584, 15.378], [-3.584, -12.572, 15.378], [-9.154, -9.603, 18.034], [-5.546, -7.474, 17.995], [-9.096, -5.459, 18.062], [-9.113, -13.664, 18.037], [-12.706, -11.619, 18.046], [-9.136, -17.805, 17.997], [-12.749, -15.687, 18.047], [-6.744, -9.541, 19.593], [-10.361, -7.525, 19.607], [-6.72, -5.452, 19.657], [-6.756, -13.647, 19.667], [-10.343, -11.636, 19.666], [-13.954, -17.77, 19.616], [-10.333, -15.739, 19.595], [-11.531, -9.564, 22.499], [-7.938, -7.511, 22.499], [-4.344, -5.457, 22.499], [-11.531, -13.671, 22.499], [-7.938, -11.618, 22.499], [-11.531, -17.778, 22.499], [-7.938, -15.724, 22.499], [-9.135, -9.564, 24.009], [-5.542, -7.511, 24.009], [-9.135, -5.457, 24.009], [-9.135, -13.671, 24.009], [-12.729, -11.618, 24.009], [-9.135, -17.778, 24.009], [-12.729, -15.724, 24.009], [-6.74, -9.564, 26.28], [-10.333, -7.511, 26.28], [-6.74, -5.457, 26.28], [-6.74, -13.671, 26.28], [-10.333, -11.618, 26.28], [-13.927, -17.778, 26.28], [-10.333, -15.724, 26.28], [-11.531, -9.564, 27.791], [-7.938, -7.511, 27.791], [-4.344, -5.457, 27.791], [-11.531, -13.671, 27.791], [-7.938, -11.618, 27.791], [-11.531, -17.778, 27.791], [-7.938, -15.724, 27.791]]}, "structure_relaxed_by_DFT": {"cell_angstrom": [[-7.187, 0.0, 0.0], [-3.593, -14.374, 0.0], [0.0, 0.0, 33.291]], "elements": ["O", "O", "O", "O", "O", "O", "O", "O", "Zr", "Zr", "Zr", "Zr", "Zr", "Zr", "Zr", "Zr", "O", "O", "O", "O", "O", "O", "O", "O", "O", "O", "O", "O", "O", "O", "O", "O", "Zr", "Zr", "Zr", "Zr", "Zr", "Zr", "Zr", "Zr", "O", "O", "O", "O", "O", "O", "O", "O", "O", "O", "O", "O", "O", "O", "O", "O", "Zr", "Zr", "Zr", "Zr", "Zr", "Zr", "Zr", "Zr", "O", "O", "O", "O", "O", "O", "O", "O", "O", "O", "O", "O", "O", "O", "O", "O", "Zr", "Zr", "Zr", "Zr", "Zr", "Zr", "Zr", "Zr", "O", "O", "O", "O", "O", "O", "O", "O", "Sb", "Sb", "Sb", "Sb", "Sb", "Sb", "Sb", "Sb", "Sb", "Sb", "Sb", "Sb", "Sb", "Sb", "Sb", "Sb", "Sb", "Sb", "Sb", "Sb", "Sb", "Sb", "Sb", "Sb", "Sb", "Sb", "Sb", "Sb", "Sb", "Sb", "Sb", "Sb", "Sb", "Sb", "Sb", "Sb", "Sb", "Sb", "Sb", "Sb", "Sb", "Sb"], "positions_angstrom": [[-5.426, -10.782, 5.5], [-5.426, -7.189, 5.5], [-5.426, -3.595, 5.5], [-9.019, -10.782, 5.5], [-1.832, -7.189, 5.5], [-1.832, -3.595, 5.5], [-1.832, -0.002, 5.5], [-5.426, -0.002, 5.5], [-7.224, -10.782, 6.444], [-7.224, -7.189, 6.444], [-7.224, -3.595, 6.444], [-3.631, -10.782, 6.444], [-3.631, -7.189, 6.444], [-3.631, -3.595, 6.444], [-3.631, -0.002, 6.444], [-0.037, -0.002, 6.444], [-7.218, -8.985, 7.387], [-7.218, -5.392, 7.387], [-7.218, -1.798, 7.387], [-3.624, -8.985, 7.387], [-3.624, -5.392, 7.387], [-3.624, -1.798, 7.387], [-7.218, -12.579, 7.387], [-3.624, -12.579, 7.387], [-5.412, -10.782, 8.101], [-5.412, -7.188, 8.101], [-5.412, -3.595, 8.101], [-9.006, -10.782, 8.101], [-1.818, -7.188, 8.101], [-1.818, -3.595, 8.101], [-1.818, -0.001, 8.101], [-5.412, -0.001, 8.101], [-5.389, -8.985, 9.085], [-5.389, -5.391, 9.085], [-5.389, -1.798, 9.085], [-8.983, -8.985, 9.085], [-1.796, -5.391, 9.085], [-1.796, -1.798, 9.085], [-5.389, -12.578, 9.085], [-8.983, -12.578, 9.085], [-7.187, -8.984, 10.118], [-7.187, -5.39, 10.118], [-7.187, -1.797, 10.118], [-3.594, -8.984, 10.118], [-3.594, -5.39, 10.118], [-3.594, -1.797, 10.118], [-7.187, -12.577, 10.118], [-3.594, -12.577, 10.118], [-5.397, -10.779, 10.74], [-5.396, -7.185, 10.731], [-5.396, -3.593, 10.73], [-8.99, -10.78, 10.741], [-1.805, -7.188, 10.742], [-1.805, -3.59, 10.743], [-1.804, 0.002, 10.742], [-5.397, 0.001, 10.738], [-7.186, -10.779, 11.739], [-7.185, -7.184, 11.73], [-7.184, -3.594, 11.73], [-3.593, -10.781, 11.735], [-3.596, -7.187, 11.739], [-3.596, -3.591, 11.739], [-3.594, 0.003, 11.736], [-7.187, 0.001, 11.739], [-7.222, -8.979, 12.697], [-7.353, -5.389, 12.694], [-7.223, -1.799, 12.695], [-3.617, -8.988, 12.706], [-3.716, -5.389, 12.697], [-3.615, -1.792, 12.707], [-7.329, -12.578, 12.701], [-3.74, -12.574, 12.701], [-5.507, -10.774, 13.464], [-5.488, -7.181, 13.431], [-5.489, -3.599, 13.429], [-9.084, -10.785, 13.475], [-1.913, -7.192, 13.488], [-1.913, -3.59, 13.492], [-1.897, 0.003, 13.48], [-5.503, -0.006, 13.457], [-5.675, -8.967, 14.388], [-5.297, -5.389, 14.377], [-5.672, -1.813, 14.385], [-9.274, -8.994, 14.411], [-1.704, -5.392, 14.404], [-2.086, -1.79, 14.414], [-5.302, -12.564, 14.396], [-8.895, -12.592, 14.394], [-7.431, -8.953, 15.326], [-7.104, -5.392, 15.313], [-7.425, -1.831, 15.323], [-3.866, -8.982, 15.336], [-3.556, -5.391, 15.332], [-3.867, -1.808, 15.337], [-7.134, -12.596, 15.331], [-3.536, -12.569, 15.329], [-9.113, -9.633, 17.942], [-5.534, -7.466, 17.865], [-9.058, -5.455, 17.96], [-9.096, -13.696, 17.939], [-12.684, -11.582, 17.945], [-9.128, -17.803, 17.867], [-12.704, -15.656, 17.956], [-6.712, -9.513, 19.494], [-10.342, -7.53, 19.464], [-6.681, -5.449, 19.538], [-6.732, -13.619, 19.549], [-10.319, -11.659, 19.553], [-13.938, -17.758, 19.471], [-10.301, -15.76, 19.504], [-11.551, -9.566, 22.258], [-7.958, -7.513, 22.258], [-4.364, -5.459, 22.258], [-11.551, -13.673, 22.258], [-7.958, -11.62, 22.258], [-11.551, -17.78, 22.258], [-7.958, -15.726, 22.258], [-9.156, -9.566, 23.768], [-5.562, -7.513, 23.768], [-9.156, -5.459, 23.768], [-9.156, -13.673, 23.768], [-12.749, -11.62, 23.768], [-9.156, -17.78, 23.768], [-12.749, -15.726, 23.768], [-6.76, -9.566, 26.039], [-10.354, -7.513, 26.039], [-6.76, -5.459, 26.039], [-6.76, -13.673, 26.039], [-10.354, -11.62, 26.039], [-13.947, -17.78, 26.039], [-10.354, -15.726, 26.039], [-11.551, -9.566, 27.55], [-7.958, -7.513, 27.55], [-4.364, -5.459, 27.55], [-11.551, -13.673, 27.55], [-7.958, -11.62, 27.55], [-11.551, -17.78, 27.55], [-7.958, -15.726, 27.55]]}, "notes_on_the_results": {"warnings": ["To fit the cell, the film's area is reduced by over 5%. The metal's surface energy is that strained film's. The comparison with measurements used unstrained ones, so it doesn't test this one.", "The work to part, the contact angle and any cap on the work of adhesion are the strained film's too. A thick film or a drop would shed the strain, and its values would need a less strained cell."]}, "run_times": ["search of a film's placings with PET-MAD (138 atoms): 154 s on 16 vCPUs (AMD EPYC).", "r²SCAN+rVV10 relaxation of a slab, 5 runs (42 to 138 atoms): 45 to 662 s each on 16 vCPUs (AMD EPYC).", "r²SCAN+rVV10 levels of a slab (138 atoms): 124 s on 16 vCPUs (Intel Xeon).", "r²SCAN+rVV10 relaxation of a metal's crystal and slab, 4 runs (8 atoms): 15 to 65 s each on 16 vCPUs (AMD EPYC, Intel Xeon)."]}